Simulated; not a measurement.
{"material": "amorphous Hf₀.₉Al₀.₁O₁.₉₅ on Si", "family": "amorphous insulators on silicon, germanium and other cubic channels", "design": {"channel": "Si", "host": "Hf", "guest": "Al", "share": 0.1, "nitrogen": 0}, "what": "one cell of amorphous Hf₀.₉Al₀.₁O₁.₉₅", "formula": "Al4Hf31O68", "method": "Quenched from the melt with the learned potential PET-MAD, which also gave the vibrations, and relaxed with its cell in r²SCAN (our DFT code). The gap with vibrations is from one snapshot, so its difference from the gap at rest is noisy. A gap is at Γ. It passes over one filled level for every 20 anions, and up to as many empty ones that are spread over fewer than ten atoms. The optical permittivity is from r²SCAN in VASP.", "check_against_measurements": {"summary": "This method failed its check, against internal photoemission from one group on 12 channels and photoemission from seven groups on silicon. Between channels, a change in the insulator's conduction edge over the channel's valence edge was 0.68 eV off (root mean square), where 0.5 was allowed and predicting no change gives 0.70. A change of insulator was 0.69 eV off for electrons, against 0.64, and 0.87 for holes, against 0.92. Without silica, both were about twice as far off as predicting no change. Against internal photoemission, the conduction edges of insulators other than silica lay 0.5 eV too low on silicon, on average, and 0.5 eV too high on germanium. Barriers for holes were 0.7 eV too high on average, and Al₂O₃'s and HfO₂'s on silicon 0.9 to 2.3 eV too high. Nine of the alloy channels weren't compared, SiGe among them. The channel's gap, which the barrier for electrons subtracts, is unchecked, as are the density, the permittivity and the bonds.", "properties": {}}, "caveats": ["By our own rule, a cell is partly crystallised if its cations' strongest Bragg peak is over half a perfect crystal's. Glassy ones have 0.15 to 0.4 of it, and some lie between.", "The hybrid's gaps of these glasses can miss those of real films by about 2 eV either way. Silica's is 9.9 eV against a measured 8.9 (Afanas'ev and Stesmans, 2000)."], "quench_ps": 13.8, "partly_crystallised": false, "density_g_cm3": 8.505, "optical_permittivity_zz": 4.026, "gap_ev": {"r2scan": 4.668, "hse06": 5.762, "dielectric_dependent_pbe0": 6.504, "dielectric_dependent_pbe0_with_vibrations": 6.088}, "cations": {"Al": {"anions_around": 4.25, "median_bond_angstrom": 1.796}, "Hf": {"anions_around": 6.258, "median_bond_angstrom": 2.098}}, "largest_force_left_ev_angstrom": 0.048, "structure_from_learned_potential": {"lattice_angstrom": [[10.955, 0.0, 0.0], [0.0, 10.955, 0.0], [0.0, 0.0, 10.955]], "sites_fractional": [["O", 0.6452, 0.8655, 0.6886], ["Hf", 0.6028, 0.2393, 0.4475], ["Hf", 0.3817, 0.6023, 0.6087], ["O", 0.573, 0.0871, 0.7967], ["Hf", 0.8949, 0.0818, 0.4722], ["O", 0.0368, 0.7411, 0.5554], ["O", 0.133, 0.0481, 0.2629], ["Hf", 0.072, 0.9076, 0.6117], ["O", 0.1074, 0.6946, 0.9582], ["O", 0.9623, 0.1498, 0.1228], ["Hf", 0.1351, 0.214, 0.1552], ["O", 0.3233, 0.5027, 0.4571], ["O", 0.5761, 0.8834, 0.9268], ["O", 0.9752, 0.4093, 0.7322], ["Hf", 0.5605, 0.5384, 0.8878], ["Hf", 0.1199, 0.5528, 0.0839], ["O", 0.668, 0.6539, 0.8099], ["O", 0.9162, 0.2562, 0.5509], ["Hf", 0.2185, 0.1013, 0.4262], ["O", 0.765, 0.3495, 0.2196], ["O", 0.6333, 0.1185, 0.2879], ["Hf", 0.7262, 0.0298, 0.6935], ["O", 0.3266, 0.0381, 0.7995], ["O", 0.7456, 0.9988, 0.0873], ["O", 0.4622, 0.0071, 0.6116], ["O", 0.3831, 0.7669, 0.7131], ["O", 0.9857, 0.9144, 0.4128], ["O", 0.3125, 0.8619, 0.9446], ["O", 0.2522, 0.5255, 0.9554], ["O", 0.56, 0.6028, 0.5663], ["Hf", 0.4567, 0.8195, 0.0675], ["Hf", 0.4724, 0.9144, 0.7773], ["Hf", 0.4592, 0.149, 0.2029], ["O", 0.7796, 0.7292, 0.4875], ["O", 0.0688, 0.0936, 0.5433], ["O", 0.4612, 0.4375, 0.0399], ["O", 0.023, 0.3597, 0.2685], ["Hf", 0.6912, 0.5678, 0.4531], ["O", 0.136, 0.3661, 0.0499], ["Hf", 0.6715, 0.9279, 0.2546], ["O", 0.2327, 0.9324, 0.5141], ["O", 0.3622, 0.7526, 0.2037], ["O", 0.6752, 0.5394, 0.0582], ["O", 0.715, 0.1031, 0.5179], ["O", 0.2255, 0.5385, 0.2386], ["Hf", 0.3087, 0.349, 0.9536], ["Al", 0.9892, 0.7956, 0.9035], ["O", 0.0271, 0.5589, 0.4304], ["O", 0.2208, 0.2613, 0.3256], ["Hf", 0.2803, 0.6801, 0.8614], ["Hf", 0.1597, 0.4297, 0.3856], ["O", 0.1981, 0.6154, 0.7007], ["Hf", 0.642, 0.2382, 0.8838], ["Hf", 0.3825, 0.6178, 0.3164], ["O", 0.048, 0.7596, 0.2336], ["Hf", 0.8112, 0.3642, 0.6629], ["O", 0.4456, 0.6726, 0.9564], ["O", 0.6747, 0.4043, 0.812], ["Hf", 0.952, 0.0902, 0.9387], ["Hf", 0.0927, 0.2564, 0.666], ["O", 0.1036, 0.8973, 0.8009], ["O", 0.3908, 0.0632, 0.3644], ["O", 0.2379, 0.2889, 0.7912], ["O", 0.8474, 0.054, 0.2948], ["Hf", 0.9467, 0.7271, 0.3884], ["Hf", 0.992, 0.9343, 0.2115], ["O", 0.8059, 0.2103, 0.9739], ["O", 0.5054, 0.2606, 0.5885], ["Al", 0.8941, 0.4455, 0.2351], ["O", 0.1302, 0.4113, 0.5649], ["Hf", 0.785, 0.6703, 0.1269], ["Hf", 0.7745, 0.1727, 0.1546], ["O", 0.8856, 0.9619, 0.618], ["Al", 0.7308, 0.8955, 0.9653], ["Hf", 0.0372, 0.562, 0.6292], ["Hf", 0.4211, 0.9076, 0.4705], ["O", 0.7627, 0.2054, 0.7415], ["O", 0.9966, 0.9199, 0.0213], ["O", 0.1457, 0.0997, 0.9888], ["O", 0.6299, 0.7775, 0.1389], ["Hf", 0.5857, 0.4162, 0.1672], ["O", 0.8325, 0.7661, 0.9817], ["O", 0.5967, 0.2348, 0.0815], ["Hf", 0.3898, 0.189, 0.7098], ["O", 0.4144, 0.5274, 0.7734], ["O", 0.817, 0.9772, 0.854], ["O", 0.8276, 0.8187, 0.2497], ["O", 0.4982, 0.9806, 0.1523], ["Al", 0.211, 0.9841, 0.8972], ["O", 0.5584, 0.5524, 0.3021], ["O", 0.3709, 0.7286, 0.4608], ["O", 0.5022, 0.3085, 0.3022], ["O", 0.9321, 0.7222, 0.7649], ["O", 0.8234, 0.5483, 0.6112], ["O", 0.2598, 0.201, 0.5776], ["O", 0.9362, 0.5399, 0.1074], ["Hf", 0.77, 0.7212, 0.6834], ["O", 0.8191, 0.5771, 0.3022], ["O", 0.5765, 0.8686, 0.3911], ["O", 0.7078, 0.3825, 0.4884], ["O", 0.3245, 0.2198, 0.0978], ["O", 0.4586, 0.2806, 0.8608], ["O", 0.0162, 0.1458, 0.7845]]}, "structure_after_r2scan": {"lattice_angstrom": [[10.923, 0.145, -0.014], [0.145, 11.118, -0.336], [-0.014, -0.336, 10.83]], "sites_fractional": [["O", 0.6499, 0.8589, 0.6864], ["Hf", 0.5986, 0.2347, 0.4504], ["Hf", 0.3918, 0.6053, 0.6158], ["O", 0.5741, 0.0786, 0.7951], ["Hf", 0.8972, 0.0858, 0.4665], ["O", 0.0397, 0.7495, 0.5612], ["O", 0.1264, 0.0496, 0.2555], ["Hf", 0.0797, 0.9168, 0.6011], ["O", 0.1012, 0.6982, 0.9561], ["O", 0.958, 0.172, 0.1114], ["Hf", 0.1311, 0.2205, 0.1505], ["O", 0.3265, 0.5121, 0.4592], ["O", 0.5699, 0.8783, 0.928], ["O", 0.9745, 0.4139, 0.7342], ["Hf", 0.5584, 0.5364, 0.8994], ["Hf", 0.1117, 0.5719, 0.0913], ["O", 0.6627, 0.6513, 0.8264], ["O", 0.9104, 0.2573, 0.5466], ["Hf", 0.2199, 0.1062, 0.4175], ["O", 0.7657, 0.3516, 0.2133], ["O", 0.639, 0.1249, 0.2836], ["Hf", 0.7278, 0.0236, 0.6817], ["O", 0.3277, 0.0274, 0.8028], ["O", 0.7421, 0.9979, 0.0823], ["O", 0.4588, 0.9911, 0.6034], ["O", 0.3823, 0.7609, 0.732], ["O", 0.993, 0.9075, 0.408], ["O", 0.2997, 0.8591, 0.9644], ["O", 0.2482, 0.5299, 0.9647], ["O", 0.5763, 0.6099, 0.5795], ["Hf", 0.454, 0.8253, 0.0772], ["Hf", 0.4785, 0.9089, 0.7699], ["Hf", 0.4596, 0.1567, 0.1981], ["O", 0.7858, 0.7187, 0.4938], ["O", 0.0708, 0.1001, 0.5362], ["O", 0.4586, 0.4384, 0.046], ["O", 0.0237, 0.3706, 0.2683], ["Hf", 0.6966, 0.5584, 0.4515], ["O", 0.1393, 0.3725, 0.0589], ["Hf", 0.6793, 0.9346, 0.252], ["O", 0.2345, 0.9366, 0.494], ["O", 0.3805, 0.7823, 0.2415], ["O", 0.6713, 0.5371, 0.0664], ["O", 0.7155, 0.0951, 0.5081], ["O", 0.2279, 0.5487, 0.2424], ["Hf", 0.3046, 0.3533, 0.961], ["Al", 0.9833, 0.7964, 0.8985], ["O", 0.0305, 0.5654, 0.4366], ["O", 0.219, 0.2628, 0.3246], ["Hf", 0.278, 0.6772, 0.8715], ["Hf", 0.1632, 0.4356, 0.3861], ["O", 0.1998, 0.6145, 0.7037], ["Hf", 0.6375, 0.2354, 0.8768], ["Hf", 0.3806, 0.6247, 0.321], ["O", 0.0501, 0.7358, 0.2189], ["Hf", 0.8096, 0.3633, 0.6688], ["O", 0.4401, 0.6692, 0.9774], ["O", 0.6734, 0.4012, 0.8178], ["Hf", 0.9541, 0.0865, 0.9299], ["Hf", 0.0925, 0.2623, 0.668], ["O", 0.0964, 0.9022, 0.7984], ["O", 0.3955, 0.0734, 0.3598], ["O", 0.2333, 0.285, 0.7975], ["O", 0.8587, 0.0512, 0.283], ["Hf", 0.9445, 0.7256, 0.3938], ["Hf", 0.0022, 0.9189, 0.2103], ["O", 0.7967, 0.1943, 0.9641], ["O", 0.5041, 0.2442, 0.597], ["Al", 0.8932, 0.4457, 0.2202], ["O", 0.1275, 0.4093, 0.5619], ["Hf", 0.7844, 0.6718, 0.1215], ["Hf", 0.7745, 0.171, 0.1485], ["O", 0.8946, 0.9741, 0.611], ["Al", 0.7284, 0.8954, 0.9561], ["Hf", 0.0356, 0.5685, 0.6347], ["Hf", 0.4225, 0.9055, 0.4445], ["O", 0.754, 0.2012, 0.729], ["O", 0.995, 0.9208, 0.0226], ["O", 0.142, 0.0977, 0.9865], ["O", 0.6302, 0.7796, 0.1405], ["Hf", 0.5856, 0.4146, 0.1712], ["O", 0.831, 0.7673, 0.979], ["O", 0.594, 0.2355, 0.0792], ["Hf", 0.3854, 0.1771, 0.7129], ["O", 0.4165, 0.5284, 0.7777], ["O", 0.82, 0.9655, 0.8448], ["O", 0.8333, 0.8166, 0.2497], ["O", 0.5027, 0.9871, 0.1517], ["Al", 0.2118, 0.9774, 0.8988], ["O", 0.555, 0.5526, 0.31], ["O", 0.3851, 0.731, 0.4761], ["O", 0.5024, 0.3119, 0.306], ["O", 0.9284, 0.7055, 0.7624], ["O", 0.8214, 0.5381, 0.609], ["O", 0.2609, 0.1991, 0.5791], ["O", 0.9317, 0.5348, 0.0941], ["Hf", 0.7571, 0.7043, 0.6908], ["O", 0.8205, 0.5779, 0.2974], ["O", 0.5924, 0.8801, 0.392], ["O", 0.6972, 0.3781, 0.4932], ["O", 0.3235, 0.2194, 0.0928], ["O", 0.4547, 0.2787, 0.8601], ["O", 0.01, 0.1569, 0.7817]]}, "run_times": ["r²SCAN and HSE06 on the channel's crystal in our DFT code (8 atoms): 26 s on 16 vCPUs (Intel Xeon).", "melt, quench and vibrations of the glass with PET-MAD, 6 runs (103 atoms): 2,058 to 2,235 s each on 4 vCPUs (AMD EPYC).", "r²SCAN relaxation of the glass in our DFT code, 6 runs (103 atoms): 117 to 565 s each on 16 vCPUs (AMD EPYC, Intel Xeon).", "levels of the glass in our DFT code, once with HSE06 and twice with dielectric-dependent PBE0, 6 runs (103 atoms): 446 to 1,844 s each on 16 vCPUs (AMD EPYC, Intel Xeon).", "melt and quench of the insulator on the channel with PET-MAD, 10 runs (216 atoms): 785 to 1,199 s each on 16 vCPUs (AMD EPYC, Intel Xeon).", "r²SCAN relaxation of the stack in our DFT code, 10 runs (216 atoms): 155 to 498 s each on 16 vCPUs (AMD EPYC, Intel Xeon)."]}